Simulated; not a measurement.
{"formula": "Ba4Au3", "space_group": "R-3m", "property": "orbital make-up of the electronic states", "method": {"name": "r²SCAN, with Löwdin's projections of the states", "program": "our DFT code", "known_error": "In our tests on 61 crystals, our DFT code and VASP agreed within 0.05 eV on a centre and 1 point on a share nine times in ten, but another choice of orbitals often changes a share by 10 to 60% of itself, and typically moves a centre by 0.1 eV, or by 0.3 for an early metal's d and 0.7 for a metal's p."}, "notes": ["Our DFT code projects the states on free atoms' orbitals, made orthogonal by Löwdin's method, and our own script averages over energy, so counts and shares are approximate.", "A shell's centre is the mean energy of the middle 80% of its filled states, over all its element's atoms, and its marks are the means around their 10% and 90% points. Its count includes its share of the bonds, so a formally empty shell has one too.", "Energies are from the Fermi level, and states are counted down to −12 eV, or −17 for Ba 5p. A shell may have gaps between its marks, so its centre is a mean and needn't be a level. Weight in a distant band can pull a mark far out, and the centre too.", "Densities of states are of both spins, and are converged to about 5%, except beside narrow peaks and in dips. Those at the Fermi level are averaged over about 0.1 eV, so beside a steep edge they take in its tail.", "The rest of the states lies in shells that aren't named, such as most elements' outer s, or in no orbital, as between the atoms. Most metals' empty p shells aren't projected on, so their neighbours' counts and shares take in part of that weight.", "The empty d shell of Ba is projected on for the shares, and not for the counts.", "The d shell of Ba is wide enough to take in part of the neighbours' states, so its weight at the Fermi level can be too high.", "These states are calculated without spin–orbit coupling, which would split Au 5d and Ba 5p."], "structure": {"cell": {"a": 5.624, "c": 27.855}, "sites": [["Ba", "6c", 0, 0, 0.1223], ["Ba", "6c", 0, 0, 0.3725], ["Au", "3a", 0, 0, 0], ["Au", "6c", 0, 0, 0.2456]], "relaxed_in": "r²SCAN", "starting_structure": "a calculated one from the Alexandria database"}, "values": {"filled_shells": {"Ba 5p": {"electrons_per_atom": 6.0, "centre_eV": -14.48, "lower_mark_eV": -14.8, "upper_mark_eV": -14.1}, "Au 5d": {"electrons_per_atom": 9.8, "centre_eV": -4.63, "lower_mark_eV": -4.9, "upper_mark_eV": -4.3}}, "states_at_the_fermi_level_per_eV_per_atom": 0.74, "mean_states_per_eV_per_atom_in_ranges_from_the_fermi_level": {"−1.5 to 0 eV": 0.48, "−0.3 to 0 eV": 0.75, "0 to 0.3 eV": 0.86, "0 to 1.5 eV": 1.05}, "shares_at_the_fermi_level_percent": {"Ba 5d": 67, "Au 5d": 2, "the rest": 30}, "states_at_the_fermi_level_per_eV_per_atom_of_its_element": {"Ba 5d": 0.87, "Au 5d": 0.04}}, "ground_state": {"method": "r²SCAN", "program": "our DFT code", "energy_above_hull_meV_per_atom": 20, "magnetic_order": "none"}, "notes_on_the_results": {"notes": ["Within 1.5 eV of the Fermi level the density of states, per eV and atom and averaged over about 0.1 eV, is highest (1.55) at +1.25 eV. Unaveraged, it is under 0.002, as in a gap or a very light band, from about −3.13 to −1.43 eV."]}, "run_times": {"this_property": ["Our DFT code, r²SCAN single point with density of states, 2 runs (7 atoms, 8×8×8 k-mesh, 14×14×14 k-mesh for the density of states): 22 to 29 s each on 16 vCPUs (AMD EPYC).", "Of these, the runs added for the analysis of the shells (methods run: r²SCAN) used 5.9 vCPU-minutes.", "Of these, the runs added for the analysis of the Fermi level (methods run: r²SCAN) used 7.7 vCPU-minutes.", "A calculation may also rest on runs that weren't added for it."]}}